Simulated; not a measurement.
{"formula": "LiYAsH", "space_group": "P4/nmm", "property": "electric field gradients and quadrupole couplings", "method": {"name": "r²SCAN", "program": "dft", "known_error": "In our tests on 74 crystals, 83 quadrupole couplings of various elements lay typically 10% from the measured ones, and within 25% four times in five, though small ones can be far off."}, "notes": ["The gradients are for atoms at rest. Vzz is the tensor's principal value of largest size. A coupling is the size of eQVzz/h, for the isotope's tabulated quadrupole moment Q (Stone, IAEA, INDC(NDS)-0833, 2021).", "Our tests had no ²H."], "values": {"sites": {"Li": {"Vzz_1e21_V_per_m2": -0.063, "asymmetry": 0.0, "isotope": "7Li", "quadrupole_coupling_size_MHz": 0.061, "highest_NQR_line_MHz": 0.031}, "Y": {"Vzz_1e21_V_per_m2": 5.73, "asymmetry": 0.0}, "As": {"Vzz_1e21_V_per_m2": 4.17, "asymmetry": 0.0, "Vzz_axis": "along c", "isotope": "75As", "quadrupole_coupling_size_MHz": 31.4, "highest_NQR_line_MHz": 15.7}, "H": {"Vzz_1e21_V_per_m2": -0.054, "asymmetry": 0.0, "isotope": "2H", "quadrupole_coupling_size_MHz": 0.0037, "highest_NQR_line_MHz": 0.0028}}}, "structure": {"origin_choice": 2, "cell": {"a": 3.857, "c": 8.337}, "sites": [["Li", "2a", 0.75, 0.25, 0], ["Y", "2c", 0.25, 0.25, 0.3469], ["As", "2c", 0.25, 0.25, 0.7954], ["H", "2b", 0.75, 0.25, 0.5]], "relaxed_in": "r²SCAN", "starting_structure": "a calculated one, made by putting other elements into a structure from the Materials Project or the Crystallography Open Database and relaxing it with the learned potential PET-OMat"}, "ground_state": {"method": "r²SCAN", "program": "dft", "energy_above_hull_meV_per_atom": 35, "magnetic_order": "none"}, "notes_on_the_results": {"notes": ["By Löwdin's projections, As's p orbital along the axis of Vzz holds 1.45 electrons, and the two across it 1.45 each on average. These counts move charge from anions to cations, so they compare only between sites with like neighbours, and to about 0.03 electron. In our tests an imbalance of under 0.2 electron followed the gradient poorly.", "The remaining notes are on the crystal's structure and ground state.", "At its size, the gap in r²SCAN is typically 20 to 40% too narrow, by our tests, and can be under half the real one."]}, "run_times": {"this_property": ["r²SCAN single point with electric field gradients (8 atoms, 294 k-points): 10 s on 4 vCPUs (Intel Xeon).", "r²SCAN single point (8 atoms, 294 k-points): 9 s on 4 vCPUs (Intel Xeon).", "Together these used 76 vCPU-seconds."]}}